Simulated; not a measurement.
{"formula": "LiNbO2", "space_group": "P6_3/mmc", "property": "large polarons", "method": {"name": "r²SCAN, by Fröhlich's model and Feynman's solution of it, from the band masses, the Born charges and the vibrations at Γ", "program": "dft", "known_error": "In our tests on six simple semiconductors and halides, the electrons' coupling lay within 20% of the value that follows from measurements in five (listed by Devreese, arXiv:cond-mat/0004497) and was half of it in CuCl (whose measured phonon we took from memory), and holes, edges of d or f bands and compounds of Pb, Bi or Po weren't tested."}, "notes": ["Masses are in electron masses, at the polar phonons' energy from each band edge, and α is the Fröhlich coupling. The model leaves out short-range forces, which can trap a carrier whatever its α.", "The remaining notes are on the crystal's structure and ground state.", "The gap in r²SCAN is typically 20 to 30% too narrow, by our tests."], "values": {"electron_frohlich_coupling": 1.65, "electron_polaron_binding_meV": 110, "electron_polaron_mass_m_e": null, "hole_frohlich_coupling": 0.843, "hole_polaron_binding_meV": 56, "hole_polaron_mass_m_e": 0.83, "mean_longitudinal_polar_phonon_meV": 64}, "structure": {"cell": {"a": 2.903, "c": 10.436}, "sites": [["Li", "2a", 0, 0, 0], ["Nb", "2c", "1/3", "2/3", 0.25], ["O", "4f", "1/3", "2/3", 0.6232]], "relaxed_in": "r²SCAN", "starting_structure": "a measured one from the Crystallography Open Database"}, "ground_state": {"method": "r²SCAN", "program": "dft", "energy_above_hull_meV_per_atom": 0, "magnetic_order": "none"}, "notes_on_the_results": {"notes": ["ε∞ is 8.26 and ε₀ is 14.8, and 1/ε∞ − 1/ε₀, as a mean over directions, is 0.0613. The longitudinal polar modes that screen most lie between 31 and 87 meV.", "Electrons, at Γ: the conductivity mass is 3.1, and α uses ⟨√m⟩² = 2.9, over 2 bands. Summed over the polar modes, α is 1.65, and with a mean phonon of 65 meV the length √(ħ/2mω) is 4.4 Å. The polaron is bound by 110 meV, and its mass is 4.2. The bands' mixing, which is left out, would make the polaron heavier. By direction and band, the masses run from about 0.88 to 8.3 or more, so one mass stands for them only roughly. So heavy a carrier, with so short a length, may really be a small polaron, which this model doesn't describe. By another interpolation of the bands, summed over the whole zone with any other valleys, the conductivity mass is about 2.7 instead, so the polaron's mass counts as no value.", "Holes, at Γ: the conductivity mass is 0.72, and α uses ⟨√m⟩² = 0.75. Summed over the polar modes, α is 0.84, and with a mean phonon of 66 meV the length √(ħ/2mω) is 8.8 Å. The polaron is bound by 55.9 meV, and its mass is 0.83. By direction and band, the masses run from about 0.51 to 1.9 or more, so one mass stands for them only roughly.", "Each band within 0.12 eV of an edge is calculated out to 0.4 Å⁻¹ from it, and interpolated smoothly between the calculated directions. The conductivity mass is from the carriers' mean squared speed in those bands, by Boltzmann's weights. Their kT is set to two fifths of the phonons' energy, so that a parabolic band's current would be carried at that energy.", "For the coupling and the range of masses, a band is taken as a parabola in each direction, which understates α and the polaron's mass where it flattens further out. Where it doesn't reach the phonons' energy, the parabola is fitted where it comes nearest to that, and is rough. In the coupling, a split-off band counts by its Boltzmann factor at 300 K, or is left out if it's over 0.04 eV away and flat in some direction. A polaron's mass is the conductivity mass times the factor that Feynman's whole solution gives for the ellipsoid that best fits its band."]}, "run_times": {"this_property": ["r²SCAN DFPT Γ-point phonons, permittivity and Born charges with their ground state (8 atoms, 243 k-points, 400-point k-mesh for the field's response in a reduced basis): 27 s on 16 vCPUs (AMD EPYC).", "r²SCAN single point with band energies (8 atoms, 192 k-points, bands at 42 k-points): 8 s on 4 vCPUs (Intel Xeon).", "Together these used 7.7 vCPU-minutes."]}}